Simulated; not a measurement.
{"formula": "CsMgBr3", "space_group": "P6_3/mmc", "property": "electronic permittivity and Born charges", "method": {"name": "HSE06 perturbation theory, with the ions held, on the structure from r²SCAN+rVV10", "program": "dft", "known_error": "In our tests of HSE06 on 19 crystals without moments, the electronic permittivity was typically 2% from the measured one, and at worst 35% too low."}, "notes": ["The indices and the reflectance, at normal incidence, hold well below the gap and above the vibrations, and the polarisability is by Clausius and Mossotti's relation. A single permittivity is a mean over directions, and the single index and the reflectance follow from the mean electronic permittivity. The principal indices are listed lowest first, and the birefringence is their spread.", "Tensors have x along a and y in the plane of a and b, and a Born tensor is that of the atom at its site's listed position, with a row for each direction of the field.", "The structure's stability wasn't tested in HSE06.", "The remaining notes are on the crystal's structure and ground state.", "The gap of a halide in r²SCAN+rVV10 is typically 25 to 35% too narrow, by our tests."], "caution": "The crystal's structure or ground state is in some doubt; see the notes after the results.", "values": {"electronic_permittivity": 3.0, "refractive_index": 1.73, "principal_refractive_indices": [1.729, 1.729, 1.741], "birefringence": 0.013, "reflectance_below_the_gap": 0.072, "electronic_polarisability_Å3_per_formula_unit": 15.2, "electronic_permittivity_tensor": [[2.99, 0, 0], [0, 2.99, 0], [0, 0, 3.03]], "born_charges_e": [{"site": "Cs", "mean": 1.39, "tensor": [[1.44, 0, 0], [0, 1.44, 0], [0, 0, 1.3]]}, {"site": "Mg", "mean": 2.01, "tensor": [[1.82, 0, 0], [0, 1.82, 0], [0, 0, 2.39]]}, {"site": "Br", "mean": -1.14, "tensor": [[-0.86, 0, 0], [0, -1.32, 0], [0, 0, -1.23]]}]}, "structure": {"cell": {"a": 7.551, "c": 6.447}, "sites": [["Cs", "2c", "1/3", "2/3", 0.25], ["Mg", "2a", 0, 0, 0], ["Br", "6h", 0.8379, 0.6758, 0.25]], "relaxed_in": "r²SCAN+rVV10", "starting_structure": "a calculated one from the Materials Project"}, "ground_state": {"method": "r²SCAN+rVV10", "program": "dft", "energy_above_hull_meV_per_atom": 0, "magnetic_order": "none"}, "notes_on_the_results": {"notes": ["The remaining notes are on the crystal's structure and ground state.", "Learned potentials relaxed some other structures of this formula and put them higher, and DFT didn't calculate them, so one may still be lower."]}, "run_times": {"this_property": ["HSE06 single point (10 atoms, 12 k-points): 8 s on 16 vCPUs (AMD EPYC).", "HSE06 DFPT permittivity and Born charges with their ground state (10 atoms, 12 k-points, 4×4×4 k-mesh for the field's response in a reduced basis, 6×6×6 k-mesh for the sum of the electric susceptibility, 2×2×2 k-mesh for the exact exchange in that response): 16 min on 16 vCPUs (AMD EPYC).", "Together these used 4.4 vCPU-hours."]}}